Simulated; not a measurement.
{"formula": "NiIrSe4", "space_group": "P2/m", "property": "magnetic ground state among collinear orders", "method": {"name": "r²SCAN+rVV10", "program": "dft", "known_error": "On metals of V to Ni other than oxides and halides in our tests, it told rightly whether a magnet has a net moment or is an antiferromagnet in 82 of 96, made strong magnets' net moments 14% too large on average, and gave moments to 13 of 22 that have no magnetic order. Its competing phases and elements may have used any of our builds. Put on one zero, their energies agreed within 0.13 meV per atom in nine of ten, but about one magnetic run in fifty ended in another state."}, "notes": ["The values leave out spin–orbit coupling."], "values": {"magnetic_order": "none", "kind_of_order_is_decided_in_this_method": true, "net_moment_μB_per_formula_unit": 0.0}, "structure": {"cell": {"a": 5.013, "b": 3.647, "c": 6.236, "beta": 92.13}, "sites": [["Ni", "1a", 0, 0, 0], ["Ir", "1f", 0, 0.5, 0.5], ["Se", "2m", 0.2666, 0, 0.347], ["Se", "2n", 0.2349, 0.5, 0.8533]], "relaxed_in": "r²SCAN+rVV10", "starting_structure": "a calculated one from the Alexandria database"}, "ground_state": {"method": "r²SCAN+rVV10", "program": "dft", "energy_above_hull_meV_per_atom": 30}, "notes_on_the_results": {"notes": ["No lower state came from starting with parallel or opposed spins."]}}